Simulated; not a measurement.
{"formula": "Y3Ag2Au", "space_group": "P4/mmm", "property": "optical response and colour of a metal", "method": {"name": "r²SCAN", "program": "dft", "known_error": "In our tests on 21 metals, its reflectance near 633 nm missed the measured one by 4 percentage points in the median, but by 19 to 28 in copper, TiN and AuAl₂, and in an earlier test by 38 in VN."}, "notes": ["The spectrum is that of independent particles, without local fields or spin–orbit coupling. The free electrons' damping isn't calculated, but taken as 0.1 eV. The transitions between bands are smeared by 0.1 eV, and their lifetimes, which would smooth peaks and dips, are left out.", "A reflectance is a flat surface's at normal incidence, and the colour is that of its mirror reflection in daylight. They and ε are means over polarisations. The film is free-standing and has that mean ε, and the sunlight is AM1.5G. The sphere is far smaller than the wavelength, and a value for a range is a mean over photon energy. The dip is the lowest clear local minimum from 390 to 750 nm, and its place is only rough.", "r²SCAN puts the filled d bands of Ag too high, so any transitions from them begin too low, in a true metal by some tenths of an eV.", "The lowest plasmon is taken as the first energy at which ε₁ rises through zero with an ε₂ under 2, or under 5 if that zero is sharp. The strongest peak of energy loss can lie far higher. Over 8 eV ε₁ often grazes zero, so the plasmon can be many eV wide, and another zero could have counted. Its energy hasn't been tested against measurement."], "caution": "The crystal's structure or ground state is in some doubt; see the notes after the results.", "structure": {"cell": {"a": 3.611, "c": 10.832}, "sites": [["Y", "1a", 0, 0, 0], ["Y", "2g", 0, 0, 0.3378], ["Ag", "2h", 0.5, 0.5, 0.1666], ["Au", "1d", 0.5, 0.5, 0.5]], "relaxed_in": "r²SCAN", "starting_structure": "a calculated one from the Alexandria database"}, "values": {"unscreened_plasma_energy_of_free_electrons_eV": 4.97, "least_unscreened_plasma_energy_over_polarisations_eV": 4.73, "polarisation_of_plasmon_and_onset": "none, as they are those of the mean ε", "lowest_plasmon_eV": 11.6, "interband_onset_eV": null, "reflectance_percent": {"450 nm": 30, "550 nm": 39, "633 nm": 53, "650 nm": 56}, "permittivity_at_633_nm": {"ε1": -4.0, "ε2": 5.9}, "dip_in_reflectance": {"wavelength_nm": 390, "reflectance_percent": 25}, "interband_ε2": {"0.5 eV": 56, "0.75 eV": 53, "1 eV": 24, "1.25 eV": 10, "1.5 eV": 6.4, "2 eV": 5.6, "3 eV": 5.3, "5 eV": 5.8}, "plasmonic_quality_−ε1/ε2_at_633_nm": 0.68, "colour_CIELAB": {"L*": 70, "a*": 7, "b*": 13, "C*": 15}, "sunlight_absorbed_by_an_opaque_piece_percent": 38, "daylight_through_a_10_nm_film_percent": 55, "width_of_hyperbolic_range_eV": 0.0, "absorption_of_a_small_sphere_in_water_um2_per_um3": {"400 to 700 nm": 34, "700 to 1350 nm": 6.9}, "mean_interband_ε2_from_800_to_2500_nm": 29}, "ground_state": {"method": "r²SCAN", "program": "dft", "energy_above_hull_meV_per_atom": 9, "magnetic_order": "none"}, "notes_on_the_results": {"notes": ["The free electrons' plasma energy is 4.97 eV (5.1 across c and 4.7 along c). The mean ε₁ first rises through zero at 2.60 eV, but with an ε₂ of 5.9 that is too damped to count as a plasmon. The lowest zero that is sharp, or has little loss, is the plasmon at 11.60 eV.", "Up to 8 eV, the mean ε₂ of the transitions between bands has local peaks of 9.1 at 4.0 eV and 7.5 at 6.2 eV. It is already over 1 at 0.3 eV, the lowest energy that is looked at, so no onset is given. A clear window, in which it stays under 1 just above the plasmon, is looked for only where the plasmon lies under 5 eV.", "Between 0.5 and 5 eV, a small sphere of it in water absorbs with its most prominent peak at 2.10 eV, where its cross-section for each volume is 38 μm² per μm³ and ε is −2.5 + 5.8i. By 5 eV that cross-section has risen further, to 71. The sphere's plasmon needs ε₁ near −3.5 and a small ε₂.", "From 4.82 eV to 5.13 eV, ε₁ is negative for one polarisation and positive for another, and that is the widest of several such stretches. But to count as hyperbolic it has to be larger in size than ε₂ in both, and no such range is 0.05 eV wide. Within that stretch it comes nearest at 4.92 eV, where ε is −0.72 + 6.3i across c and 0.18 + 6.2i along c.", "The remaining notes are on the crystal's structure and ground state.", "Another structure of this formula, one from Alexandria in space group P-3m1, lies 5 meV per atom below the crystal."]}, "run_times": {"this_property": ["r²SCAN single point with independent-particle optics (6 atoms, 432 k-points, 55 empty bands, k·p interpolation between the k-points): 7.2 min on 4 vCPUs (AMD EPYC)."]}}